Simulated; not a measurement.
{"formula": "Ce3Ru4Al12", "space_group": "P6_3/mmc", "property": "Bader charges", "method": {"name": "r²SCAN, with Bader's analysis of the density", "program": "our DFT code", "known_error": "In our tests on over 100 crystals, our DFT code's and VASP's mean charges of an element differed by 0.01 e in the median, and by about 0.3 e at most, in perchlorates, where our DFT code's match a calculation with all the electrons."}, "notes": ["Sites are numbered by element in the order of the structure's list, and are given only where an element's atoms differ by 0.05 e or more.", "A Bader charge is not an oxidation state: in a salt it's usually smaller, and in an alloy it also counts how the atoms share the space.", "Our own script averages the atoms' charges, and gives any maximum of the density on a bond between two like atoms of a non-metal or metalloid to those atoms.", "Electrons between the atoms, as in an electride, count as an atom's unless the density has a maximum there.", "The remaining notes are on the crystal's structure and ground state.", "r²SCAN leaves the 4f electron of trivalent Ce at the Fermi level, which can make an insulator a metal. A partly filled 4f shell has several states in r²SCAN, and a calculation can end in one that is up to 0.1 eV per atom above the lowest.", "r²SCAN can give a metal moments that are too large, or that the real one lacks, and can choose the wrong order."], "structure": {"cell": {"a": 8.858, "c": 9.534}, "sites": [["Ce", "6h", 0.1935, 0.387, 0.25], ["Ru", "2a", 0, 0, 0], ["Ru", "6g", 0.5, 0, 0], ["Al", "2b", 0, 0, 0.25], ["Al", "4f", "1/3", "2/3", 0.0028], ["Al", "6h", 0.5618, 0.1236, 0.25], ["Al", "12k", 0.162, 0.324, 0.5777]], "relaxed_in": "r²SCAN", "starting_structure": "a measured one from the Crystallography Open Database"}, "values": {"mean_charges_e": {"Ce": 1.2, "Ru": -4.21, "Al": 1.1}, "charges_of_unlike_sites_e": {"Ru1": -4.55, "Ru2": -4.1, "Al1": 1.18, "Al2": 1.32, "Al3": 0.78, "Al4": 1.18}, "mean_basin_volumes_Å3": {"Ce": 20.7, "Ru": 33.8, "Al": 10.6}}, "ground_state": {"method": "r²SCAN", "program": "our DFT code", "energy_above_hull_meV_per_atom": 0, "magnetic_order": "antiferromagnetic"}, "run_times": {"this_property": ["Our DFT code, r²SCAN single point with Bader charges (38 atoms, 6×6×6 k-mesh, spin-polarised): 10 min on 16 vCPUs (AMD EPYC)."]}}